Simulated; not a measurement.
{"formula": "C16H11MnN4O3", "space_group": "P-1", "property": "electric field gradients and quadrupole couplings", "method": {"name": "r²SCAN+rVV10", "program": "dft", "known_error": "In our tests on 74 crystals, 83 quadrupole couplings of various elements lay typically 10% from the measured ones, and within 25% four times in five, though small ones can be far off."}, "notes": ["The gradients are for atoms at rest. Vzz is the tensor's principal value of largest size. A coupling is the size of eQVzz/h, for the isotope's tabulated quadrupole moment Q (Stone, IAEA, INDC(NDS)-0833, 2021). A site's number counts its element's sites in the structure's order.", "Our tests had no ²H, and no ¹⁴N in a molecule. Where water or a CH₃, NH₃ or NH₄ group turns, a measured coupling is an average, and can be far smaller.", "The remaining notes are on the crystal's structure and ground state.", "In a crystal of molecules, the gap in r²SCAN+rVV10 was typically 35 to 45% narrower than by G₀W₀ in our tests."], "caution": "Some of these results are doubtful; see the notes after them.", "values": {"sites": {"Mn": {"Vzz_1e21_V_per_m2": 7.48, "asymmetry": 0.06, "Vzz_axis": "at 54° to its shortest bond (to C)", "isotope": "55Mn", "quadrupole_coupling_size_MHz": 59.7, "highest_NQR_line_MHz": 17.9}, "C1": {"Vzz_1e21_V_per_m2": 1.97, "asymmetry": 0.61}, "C2": {"Vzz_1e21_V_per_m2": -6.4, "asymmetry": 0.1}, "C3": {"Vzz_1e21_V_per_m2": 2.66, "asymmetry": 0.4}, "C4": {"Vzz_1e21_V_per_m2": 2.69, "asymmetry": 0.31}, "C5": {"Vzz_1e21_V_per_m2": -2.63, "asymmetry": 0.61}, "C6": {"Vzz_1e21_V_per_m2": -2.9, "asymmetry": 0.83}, "C7": {"Vzz_1e21_V_per_m2": -2.5, "asymmetry": 0.28}, "C8": {"Vzz_1e21_V_per_m2": 1.86, "asymmetry": 0.32}, "C9": {"Vzz_1e21_V_per_m2": 1.6, "asymmetry": 0.16}, "C10": {"Vzz_1e21_V_per_m2": 3.23, "asymmetry": 0.03}, "C11": {"Vzz_1e21_V_per_m2": 2.26, "asymmetry": 0.62}, "C12": {"Vzz_1e21_V_per_m2": -6.3, "asymmetry": 0.11}, "C13": {"Vzz_1e21_V_per_m2": -6.39, "asymmetry": 0.08}, "C14": {"Vzz_1e21_V_per_m2": -1.8, "asymmetry": 0.53}, "C15": {"Vzz_1e21_V_per_m2": 1.91, "asymmetry": 0.34}, "C16": {"Vzz_1e21_V_per_m2": 2.35, "asymmetry": 0.72}, "O1": {"Vzz_1e21_V_per_m2": 0.97, "asymmetry": 0.67, "isotope": "17O", "quadrupole_coupling_size_MHz": 0.599, "highest_NQR_line_MHz": 0.167}, "O2": {"Vzz_1e21_V_per_m2": 1.22, "asymmetry": 0.28, "isotope": "17O", "quadrupole_coupling_size_MHz": 0.752, "highest_NQR_line_MHz": 0.222}, "O3": {"Vzz_1e21_V_per_m2": -0.98, "asymmetry": 0.9, "isotope": "17O", "quadrupole_coupling_size_MHz": 0.607, "highest_NQR_line_MHz": 0.163}, "N1": {"Vzz_1e21_V_per_m2": -9.38, "asymmetry": 0.17, "isotope": "14N", "quadrupole_coupling_size_MHz": 4.64, "highest_NQR_line_MHz": 3.68}, "N2": {"Vzz_1e21_V_per_m2": -9.25, "asymmetry": 0.22, "isotope": "14N", "quadrupole_coupling_size_MHz": 4.57, "highest_NQR_line_MHz": 3.68}, "N3": {"Vzz_1e21_V_per_m2": -5.68, "asymmetry": 0.43, "isotope": "14N", "quadrupole_coupling_size_MHz": 2.81, "highest_NQR_line_MHz": 2.41}, "N4": {"Vzz_1e21_V_per_m2": 8.37, "asymmetry": 0.93, "isotope": "14N", "quadrupole_coupling_size_MHz": 4.13, "highest_NQR_line_MHz": 4.07}, "H1": {"Vzz_1e21_V_per_m2": 3.64, "asymmetry": 0.18, "isotope": "2H", "quadrupole_coupling_size_MHz": 0.251, "highest_NQR_line_MHz": 0.2}, "H2": {"Vzz_1e21_V_per_m2": 3.83, "asymmetry": 0.18, "isotope": "2H", "quadrupole_coupling_size_MHz": 0.265, "highest_NQR_line_MHz": 0.21}, "H3": {"Vzz_1e21_V_per_m2": 2.85, "asymmetry": 0.08, "isotope": "2H", "quadrupole_coupling_size_MHz": 0.197, "highest_NQR_line_MHz": 0.152}, "H4": {"Vzz_1e21_V_per_m2": 2.87, "asymmetry": 0.09, "isotope": "2H", "quadrupole_coupling_size_MHz": 0.198, "highest_NQR_line_MHz": 0.153}, "H5": {"Vzz_1e21_V_per_m2": 2.92, "asymmetry": 0.04, "isotope": "2H", "quadrupole_coupling_size_MHz": 0.202, "highest_NQR_line_MHz": 0.154}, "H6": {"Vzz_1e21_V_per_m2": 2.89, "asymmetry": 0.1, "isotope": "2H", "quadrupole_coupling_size_MHz": 0.199, "highest_NQR_line_MHz": 0.154}, "H7": {"Vzz_1e21_V_per_m2": 2.9, "asymmetry": 0.09, "isotope": "2H", "quadrupole_coupling_size_MHz": 0.2, "highest_NQR_line_MHz": 0.155}, "H8": {"Vzz_1e21_V_per_m2": 2.88, "asymmetry": 0.05, "isotope": "2H", "quadrupole_coupling_size_MHz": 0.199, "highest_NQR_line_MHz": 0.151}, "H9": {"Vzz_1e21_V_per_m2": 2.96, "asymmetry": 0.06, "isotope": "2H", "quadrupole_coupling_size_MHz": 0.204, "highest_NQR_line_MHz": 0.156}, "H10": {"Vzz_1e21_V_per_m2": 2.89, "asymmetry": 0.05, "isotope": "2H", "quadrupole_coupling_size_MHz": 0.2, "highest_NQR_line_MHz": 0.152}, "H11": {"Vzz_1e21_V_per_m2": 2.87, "asymmetry": 0.09, "isotope": "2H", "quadrupole_coupling_size_MHz": 0.198, "highest_NQR_line_MHz": 0.153}}}, "structure": {"cell": {"a": 5.76, "b": 9.537, "c": 13.571, "alpha": 105.28, "beta": 95.23, "gamma": 102.67}, "sites": [["Mn", "2i", 0.2291, 0.2938, 0.0959], ["C", "2i", 0.0008, 0.3186, 0.2135], ["C", "2i", 0.0421, 0.3227, -0.0044], ["C", "2i", 0.0685, 0.8311, 0.8542], ["C", "2i", 0.1282, 0.1032, 0.152], ["C", "2i", 0.2411, 0.3415, 0.2615], ["C", "2i", 0.2846, 0.9339, 0.3466], ["C", "2i", 0.2823, 0.5732, 0.4032], ["C", "2i", 0.2879, 0.8345, 0.5875], ["C", "2i", 0.2954, 0.0655, 0.4254], ["C", "2i", 0.2994, 0.9646, 0.6658], ["C", "2i", 0.3236, 0.2109, 0.2235], ["C", "2i", 0.3861, 0.1972, 0.0064], ["C", "2i", 0.439, 0.4686, 0.1146], ["C", "2i", 0.4825, 0.6834, 0.4597], ["C", "2i", 0.4909, 0.9206, 0.3011], ["C", "2i", 0.4931, 0.8196, 0.5418], ["O", "2i", 0.0795, 0.6602, 0.0703], ["O", "2i", 0.4229, 0.4174, 0.87], ["O", "2i", 0.4877, 0.1302, 0.9495], ["N", "2i", 0.0739, 0.8223, 0.3116], ["N", "2i", 0.3189, 0.3563, 0.5752], ["N", "2i", 0.3721, 0.473, 0.3374], ["N", "2i", 0.3843, 0.483, 0.6488], ["H", "2i", 0.044, 0.1924, 0.639], ["H", "2i", 0.0832, 0.7262, 0.2608], ["H", "2i", 0.1105, 0.6028, 0.7715], ["H", "2i", 0.0917, 0.5586, 0.4045], ["H", "2i", 0.1319, -0.0095, 0.1104], ["H", "2i", 0.1221, 0.7461, 0.5621], ["H", "2i", 0.138, 0.0775, 0.4616], ["H", "2i", 0.1423, 0.9781, 0.7017], ["H", "2i", 0.2418, 0.8847, 0.9016], ["H", "2i", 0.4967, 0.1951, 0.2484], ["H", "2i", 0.4858, 0.8196, 0.2401]], "relaxed_in": "r²SCAN+rVV10", "starting_structure": "a measured one from the Crystallography Open Database"}, "ground_state": {"method": "r²SCAN+rVV10", "program": "dft", "energy_above_hull_meV_per_atom": 294, "magnetic_order": "none"}, "notes_on_the_results": {"notes": ["By Löwdin's projections, Mn's d orbitals hold 5.98 electrons, and dxy + dx²−y² − (dxz + dyz)/2 − dz² is +0.32, with z along the axis of Vzz. These counts move charge from anions to cations, so they compare only between sites with like neighbours, and to about 0.03 electron. A positive imbalance makes Vzz more positive, but uneven p orbitals, which aren't counted, often outweigh it.", "Where the asymmetry is near 1, Vzz's sign and axis say little.", "The remaining notes are on the crystal's structure and ground state.", "Its volume ends 5% smaller than in the measured structure from which it began. The calculation leaves out thermal and zero-point expansion."]}, "run_times": {"this_property": ["r²SCAN+rVV10 single point with electric field gradients (70 atoms, 72 k-points): 40 s on 16 vCPUs (AMD EPYC).", "r²SCAN+rVV10 single point (70 atoms, 72 k-points): 94 s on 16 vCPUs (Intel Xeon).", "Together these used 36 vCPU-minutes."]}}